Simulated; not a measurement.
{"title": "HCl breaking the Si–Ge dimer bond of (*GeH)(*Si)₂SiH, on Si₀.₅Ge₀.₅(100)-(2×1), with one H on each dimer atom, at site 6", "sort": "cleavage of a dimer bond", "process": "chemical etching, by neutral molecules or atoms in a vacuum, with no ions, light or solvent", "equation": "(*GeH)(*Si)₂SiH + HCl(g) → (*Si)₂SiHCl + *GeH₂", "notation": "A star marks an atom that is bound to the rest of the solid, a dot a dangling bond, and (g) one molecule or atom in the gas.", "surface": "Si₀.₅Ge₀.₅(100)-(2×1), with one H on each dimer atom.", "molecules": ["HCl, hydrogen chloride"], "series": [{"series": "A molecule breaks one of a surface atom's bonds (the proton's relay: none; the surface: Si₀.₅Ge₀.₅(100)-(2×1), with one H on each dimer atom; the site: 6; the bond: to *GeH (a dimer bond); the atom's end groups: H; the atom's bonds to the solid: 3)", "what_changes": "the etchant", "here": "HCl"}, {"series": "A molecule breaks one of a surface atom's bonds (the etchant: HCl; the proton's relay: none; the surface: Si₀.₅Ge₀.₅(100)-(2×1), with one H on each dimer atom; the site: 6; the atom's end groups: H; the atom's bonds to the solid: 3; the kind of bond: one to the solid)", "what_changes": "the bond", "here": "to *GeH (a dimer bond)"}, {"series": "A molecule breaks one of a surface atom's bonds (the etchant: HCl; the proton's relay: none; the atom's end groups: H; the atom's bonds to the solid: 3; the kind of bond: one to the solid)", "what_changes": "the surface and its site, and where an atom has unlike bonds the one that breaks", "here": "Si₀.₅Ge₀.₅(100)-(2×1), with one H on each dimer atom; site 6; (*GeH)(*Si)₂SiH; bond to *GeH (a dimer bond)"}], "method": {"slab": "The slab was cut from the bulk crystal, with 7 atomic layers and an H-capped back. The lowest 2 layers and their H are held. For this record DFT relaxed all but the 32 held atoms of the slab's 80 (Ge₂₈Si₂₈H₂₄), in a periodic cell of 11.07 by 11.07 Å at 90° (1.22 nm²) that is 25 Å high. The cell's sides and the held atoms' places were set beforehand, with our DFT code, another plane-wave PAW code.", "dft": "Plane-wave PAW DFT in VASP 6.6.1, with a cutoff of 500 eV, a 2×2 mesh of k-points shifted from Γ by 0.5 and 0.5 of a step, Gaussian smearing of 0.01 eV and a dipole correction. Each gas is one molecule in a box, at the same cutoff. The PAW datasets are VASP's Cl_h, Ge_GW, Ge_d, H_GW and Si, whose projectors are applied in real space on slabs. Of an element's two, the one with the d shell as valence is for its atoms in the bonds that the search named, those that leave, those bound to N, O or F before the step, and a gas's. Structures were converged on r²SCAN+rVV10's own forces, to 0.03 eV/Å unless a doubt says otherwise, by our optimiser, in which a learned potential only chooses the next point. Each energy is then a single point from a fresh start, with its total moment held at a whole number. Where a closed shell on a slab had orbitals that polarise easily, or a narrow gap, a start with opposed moments was tried too, and a triplet if that won, if the gap was narrow or, in r²SCAN+rVV10, if one atom had filled and empty levels close together. A molecule with a small gap was tried at other total moments. Other methods began from r²SCAN+rVV10's moments, and on a slab kept an open shell's total. The lowest state is given, and that search can miss a lower one. The values in HSE06-D3(BJ), rev-vdW-DF2 and RPBE are such single points on r²SCAN+rVV10's structures, and not those methods' own minima or saddles. RPBE has no dispersion term, so can put a state that dispersion binds, as it does a large adsorbed molecule, far too high. Short launches in RPBE start each run, seed its spins, and print the charges of r²SCAN+rVV10's orbitals, which they then hold still. Their energies and forces, of which VASP can warn, aren't used. HSE06's exact exchange is on VASP's coarser grid (PRECFOCK = Fast), which by an estimate puts about 1% of such cases off by 0.02 to 0.05 eV, or over 10% of a small value.", "search": "Paths were searched with the potential PET-MAD (PET-MAD-S 1.6, learned from r²SCAN without spin), with D3(BJ) added. From 1 choice of reacting atoms it relaxed 308 poses with the bonds half made, tried to climb from 26 of them to saddles, and drove the bonds from 30 other starts, and found 12 paths, repeats included. 2 of the lowest paths were then tried in DFT. A path, or another reaction altogether, may exist. Beside those counts, a second search from 32 new starts, with another learned potential, offered DFT one further path. DFT also relaxed an adsorbed form that an earlier search had met on this surface, for this step or another. That gave the adsorbed complex.", "zero_point_terms": "They are harmonic, from the vibrations of 10 atoms at and around the reacting bonds, with all the others held. DFT's are from central differences of 0.03 Å, which soften the turning of an X–H, so that a free H₂'s or HF's reads up to about 200i cm⁻¹. "}, "known_errors": ["Where 17 saddles from the same search were set against experiments, mostly for small molecules on silicon and metals, r²SCAN+rVV10's energy from the gas was off by 0.38 eV on average (70% of their mean size), and too low in 16. Against seven measured activation energies of eliminations from silanes, halodisilanes and germanes in the gas, r²SCAN+rVV10 with zero-point terms was off by 0.18 eV on average (8%), and missed our mark on the changes between like reactions (0.28 eV off, or about 100% of their mean size). On those molecules ωB97M-V (7%) and CCSD(T) (5%) met our marks. The highest step of one atom's removal didn't predict the measured activation energies of eight whole etches of Si and SiO₂, and missed our mark. Three of those, all by halogens or their atoms, had a stage for which no path to a stable product was found, and the other five were off by 0.8 eV on average (about 80%). These checks, and any counts of repeated searches, are from calculations in our DFT code, another code. The quickest 26 of 28 steps that were searched afresh in both codes had the same sort of outcome, though in one a search found only a part of the path. Their r²SCAN+rVV10 barriers and other energies differed by a mean 0.018 eV (under 2%), and by at most 0.05 eV but for two reaction energies (0.13 and 0.28 eV), whose searches probably found different products. The other 2 weren't compared.", "In a random 44 steps with a whole barrier, a harder search from another seed moved that by a mean 0.04 eV (3%), and lowered no highest saddle by over 0.05 eV, but in two it found only a barrier 0.3 or 0.5 eV (5 or 48%) higher. Of eight with a partial or stray path, it lowered one by 1.05 eV (75% of those barriers' mean). Of 11 with no barrier, it gave a saddle in one. ", "Energies are electronic ones, extrapolated to no smearing, with no zero-point, thermal or entropy terms and no spin–orbit coupling. They hold for this slab and coverage, and the slab's size wasn't varied for this case."], "doubts": ["The alloy is one random arrangement, with each layer half Ge and every dimer Si–Ge, whereas Ge gathers at a real face."], "reacting_bonds": {"mechanism_searched": "The reacting Si atom gains Cl, and the Ge atom from which it parts gains H.", "where_the_product's_search_began": "directly", "bonds_to_form": ["Si55–Cl81", "Ge54–H82"], "bonds_to_break": ["Cl81–H82", "Si55–Ge54"]}, "outcome": "No path for this step was found, so the barrier is unknown. The search ended thus: “It reacted in another way first.” The product is the lowest that a separate search with the potential found, relaxed by DFT.", "values": [{"quantity": "barrier", "definition": "No path was found.", "eV": null}, {"quantity": "adsorption energy", "definition": "The energy of the adsorbed complex less that of the reactants apart. It's negative where the gas binds, before it reacts. Only places near the reacting sites were searched.", "eV": {"r²SCAN+rVV10": -0.2, "HSE06-D3(BJ)": -0.25, "rev-vdW-DF2": -0.21, "RPBE": 0.13}, "agreement": "The slab's 3 methods with dispersion agree on the sign, and span 0.05 eV, or 25% of r²SCAN+rVV10's value. RPBE, without dispersion, has the opposite sign to r²SCAN+rVV10.", "zero_point_term_to_add_eV": {"r²SCAN+rVV10": 0.03}}, {"quantity": "reaction energy", "definition": "The energy of the surface after the step less that of the reactants apart. It's negative where the step releases energy.", "eV": {"r²SCAN+rVV10": -0.88, "HSE06-D3(BJ)": -0.88, "rev-vdW-DF2": -0.84, "RPBE": -0.37}, "agreement": "The slab's 3 methods with dispersion agree on the sign, and span 0.04 eV, or 5% of r²SCAN+rVV10's value. RPBE, without dispersion, has the same sign as r²SCAN+rVV10.", "zero_point_term_to_add_eV": {"r²SCAN+rVV10": 0.06}}], "states": {"about": "All of these are r²SCAN+rVV10's, unless a key names another method. An atom's number is its place in the cell, and a bonded neighbour is any atom within about 1.3 times the sum of the covalent radii, which at a saddle can be a mere contact. Energies count from the surface before the step, with any arriving gas far away. Stiff vibrations are the harmonic ones above 1300 cm⁻¹, of the atoms around the reacting bonds alone. A slab's gap and edges are those of the whole thin slab at its k-points, surface states and underside included, so they aren't the material's own. Those points omit Γ, so they can overstate even the slab's gap, and serve only to compare states. Where a molecule has no bound empty level, its LUMO is a state of its box. The dipole is the whole cell's, and is positive where its positive end is on top. Bader's charges are left out where their basins were doubtful, and on a slab with covalent bonds between like atoms, where their signs can mislead. Hirshfeld's are on another scale, and are usually several times smaller. ", "in_order": [{"state": "the surface before the step", "is": "a minimum", "lengths_Å": {"Si55–Ge54": 2.46}, "stiff_vibrations_per_cm": [2058, 2155], "bonded_neighbours_Å": {"Ge54": "H78 1.54, Si43 2.40, Si55 2.46, Ge46 2.44", "Si55": "H79 1.49, Si47 2.35, Si48 2.36, Ge54 2.46"}, "hirshfeld_charges_e": {"Ge54": 0.06, "Si55": 0.07}, "gap_eV": {"r²SCAN+rVV10": 1.68, "HSE06-D3(BJ)": 2.07}, "band_edges_from_the_vacuum_eV": {"r²SCAN+rVV10": {"highest_filled": -5.06, "lowest_empty": -3.38}, "HSE06-D3(BJ)": {"highest_filled": -5.26, "lowest_empty": -3.19}}, "dipole_e_Å": 0.01}, {"state": "the arriving gas", "is": "a molecule of HCl", "lengths_Å": {"Cl81–H82": 1.28}, "stiff_vibrations_per_cm": [2979], "bonded_neighbours_Å": {"Cl81": "H82 1.28", "H82": "Cl81 1.28"}, "hirshfeld_charges_e": {"Cl81": -0.11, "H82": 0.11}, "homo_lumo_gap_eV": {"r²SCAN+rVV10": 7.79, "HSE06-D3(BJ)": 8.3}}, {"state": "the adsorbed complex", "is": "a minimum off the path, the lowest that was found with the gas whole, which may lie at another site", "energy_eV": -0.2, "lengths_Å": {"Cl81–H82": 1.29, "H82–H78": 1.86, "H82–Ge54": 2.9}, "stiff_vibrations_per_cm": [1976, 2158, 2779], "bonded_neighbours_Å": {"Ge54": "H78 1.55, Si43 2.40, Si55 2.45, Ge46 2.44", "H78": "Ge54 1.55", "Cl81": "H82 1.29", "H82": "Cl81 1.29"}, "hirshfeld_charges_e": {"Ge54": 0.06, "H78": -0.06, "Cl81": -0.06, "H82": 0.08}, "gap_eV": {"r²SCAN+rVV10": 1.68, "HSE06-D3(BJ)": 2.07}, "dipole_e_Å": -0.07}, {"state": "the surface after the step", "is": "a minimum", "energy_eV": -0.88, "lengths_Å": {"Si55–Cl81": 2.07, "Ge54–H82": 1.53, "Cl81–H82": 2.73, "Si55–Ge54": 4.42}, "stiff_vibrations_per_cm": [2064, 2143, 2158], "bonded_neighbours_Å": {"Ge54": "H82 1.53, H78 1.54, Si43 2.39, Ge46 2.43", "Si55": "H79 1.49, Cl81 2.07, Si47 2.35, Si48 2.36", "Cl81": "Si55 2.07", "H82": "Ge54 1.53"}, "hirshfeld_charges_e": {"Ge54": 0.1, "Si55": 0.15, "Cl81": -0.09, "H82": -0.06}, "gap_eV": {"r²SCAN+rVV10": 1.73, "HSE06-D3(BJ)": 2.12}, "band_edges_from_the_vacuum_eV": {"r²SCAN+rVV10": {"highest_filled": -5.23, "lowest_empty": -3.5}, "HSE06-D3(BJ)": {"highest_filled": -5.44, "lowest_empty": -3.32}}, "dipole_e_Å": -0.1}]}, "structures": {"about": "Positions in Å of the reacting groups and the atoms that hold them, with the vacuum along +z. The minima and saddles are r²SCAN+rVV10's. The slab is periodic in its plane, so two bonded atoms may be printed a cell apart.", "the surface before the step": "Si43 4.08 9.78 13.85; Ge46 1.29 6.99 13.94; Si47 -1.28 9.61 13.93; Si48 1.46 12.35 13.83; Ge54 2.27 8.88 15.13; Si55 0.51 10.59 15.08; H78 2.67 8.54 16.58; H79 0.17 11.00 16.47", "the surface after the step": "Si43 4.13 9.74 13.85; Ge46 1.32 6.94 13.95; Si47 -1.34 9.63 13.93; Si48 1.43 12.40 13.84; Ge54 2.95 8.20 15.24; Si55 -0.20 11.30 15.14; H78 3.99 7.17 15.72; H79 -1.23 12.34 15.42; Cl81 0.46 10.74 17.02; H82 2.35 8.84 16.49"}, "run_times": ["search for the step's paths with the learned potential PET-MAD and D3(BJ), 2 runs (82 atoms): 2,036 to 2,240 s each on 16 vCPUs (AMD EPYC, Intel Xeon).", "starts for a second search with the learned potential PET-MAD and D3(BJ), 2 runs (82 atoms): 169 to 239 s each on 8 vCPUs (AMD EPYC, Intel Xeon).", "searches for saddles and their ends with a learned potential, and not DFT, 2 runs (82 atoms): 41 to 42 s each on one shared H100.", "single points on a second search's paths with the learned potential PET-MAD and D3(BJ), 2 runs (82 atoms): 20 to 25 s each on 4 vCPUs (AMD EPYC).", "r²SCAN+rVV10 relaxation in VASP, with the learned potential PET-MAD choosing the steps, 7 runs (80 to 82 atoms): 278 to 609 s each on 32 vCPUs (AMD EPYC, Intel Xeon).", "r²SCAN+rVV10 single point in VASP, after a rough start in RPBE, 7 runs (80 to 82 atoms): 232 to 443 s each on 32 vCPUs (AMD EPYC, Intel Xeon).", "r²SCAN+rVV10 relaxation of a molecule in VASP, with the learned potential PET-MAD choosing the steps (2 atoms): 57 s on 8 vCPUs (AMD EPYC).", "r²SCAN+rVV10 single point of a molecule in VASP, after a rough start in RPBE (2 atoms): 91 s on 8 vCPUs (AMD EPYC).", "r²SCAN+rVV10 search for saddles and their ends in VASP, with the learned potential PET-MAD choosing the steps, 2 runs (82 atoms): 18,512 to 25,417 s each on 32 vCPUs (AMD EPYC).", "search for the lowest product with the learned potential PET-MAD and D3(BJ) (82 atoms): 196 s on 16 vCPUs (AMD EPYC).", "rev-vdW-DF2 single point of a molecule in VASP, after a rough start in RPBE (2 atoms): 48 s on 8 vCPUs (AMD EPYC).", "RPBE single point of a molecule in VASP, after a rough start in RPBE (2 atoms): 26 s on 8 vCPUs (AMD EPYC).", "HSE06-D3(BJ) single point of a molecule in VASP, after a rough start in RPBE (2 atoms): 37 s on 8 vCPUs (AMD EPYC).", "rev-vdW-DF2 single point in VASP, after a rough start in RPBE, 3 runs (80 to 82 atoms): 275 to 313 s each on 16 vCPUs (AMD EPYC, Intel Xeon).", "RPBE single point in VASP, after a rough start in RPBE, 3 runs (80 to 82 atoms): 142 to 284 s each on 16 vCPUs (AMD EPYC, Intel Xeon).", "HSE06-D3(BJ) single point in VASP, after a rough start in RPBE, 3 runs (80 to 82 atoms): 1,075 to 1,397 s each on 32 vCPUs (AMD EPYC, Intel Xeon).", "r²SCAN+rVV10 force constants by finite differences in VASP, 3 runs (80 to 82 atoms): 3,660 to 5,955 s each on 32 vCPUs (AMD EPYC, Intel Xeon).", "r²SCAN+rVV10 force constants by finite differences in VASP (2 atoms): 359 s on 8 vCPUs (AMD EPYC)."]}